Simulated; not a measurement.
{"formula": "SrCr2(P2O7)2", "space_group": "P-1", "property": "band gap and magnetic moments under pressure", "method": {"name": "r²SCAN+U (U = 1 eV on Cr), from cells of slightly less and more volume with the shape and atoms relaxed, at 0 K", "program": "dft", "known_error": "In our tests of r²SCAN on nine mostly stiff crystals without moments, the gap's dE/d ln V was on average 1.0 eV from the measured one and its dE/dP 7 meV per GPa, though a soft crystal's error per GPa can be many times that, and those tests say nothing of a magnet's slopes."}, "notes": ["The remaining notes are on the crystal's structure and ground state.", "In our tests on oxides, the gap in r²SCAN with a U missed measured ones by 0.5 eV on average, and was about as often too wide as too narrow.", "r²SCAN+U can choose the wrong magnetic order, or give one to a crystal that really has none."], "caution": "The crystal's structure or ground state is in some doubt; see the notes after the results.", "values": {"gap_slope_with_pressure_meV_per_GPa": 38.6, "gap_slope_with_log_volume_eV": -3.01, "least_direct_gap_slope_with_log_volume_eV": -2.4, "log_moment_slope_with_log_volume": 0.03, "hydrostatic_bulk_modulus_GPa": 77.8}, "structure": {"cell": {"a": 4.777, "b": 7.084, "c": 7.736, "alpha": 90.43, "beta": 92.16, "gamma": 106.69}, "sites": [["Sr", "1a", 0, 0, 0], ["Cr", "1b", 0, 0, 0.5], ["Cr", "1e", 0.5, 0.5, 0], ["P", "2i", 0.0378, 0.6229, 0.7557], ["P", "2i", 0.3813, 0.7644, 0.304], ["O", "2i", 0.0967, 0.8152, 0.6619], ["O", "2i", 0.1139, 0.3539, 0.0768], ["O", "2i", 0.1775, 0.8968, 0.2985], ["O", "2i", 0.1887, 0.5477, 0.3549], ["O", "2i", 0.316, 0.5672, 0.7897], ["O", "2i", 0.3795, 0.1856, 0.5587], ["O", "2i", 0.4859, 0.7541, 0.1182]], "relaxed_in": "r²SCAN+U (U = 1 eV on Cr)", "starting_structure": "a guess, made by putting other elements into another crystal's structure, and relaxing or resizing it with learned potentials"}, "ground_state": {"method": "r²SCAN+U", "program": "dft", "energy_above_hull_meV_per_atom": 0, "band_gap_eV": 3.01, "magnetic_order": "ferromagnetic", "kind_of_order_is_decided_in_this_method": false}, "notes_on_the_results": {"notes": ["With 2% less and more volume (steps of 0.02 in ln V), and the shape and atoms relaxed, in the same magnetic order, the pressure changes by +1.64 and −1.47 GPa, which is a bulk modulus of 77.8 GPa. Each 1% of volume changes a by 0.33%, b by 0.10% and c by 0.45%, and the angles too.", "The r²SCAN+U gap changes by +59 meV when squeezed and by −61 meV when stretched, so dE/d ln V is −3.01 eV and dE/dP is 38.6 meV per GPa.", "The least direct gap changes by +47 meV when squeezed and by −49 meV when stretched, so its dE/d ln V is −2.40 eV and its dE/dP is 30.8 meV per GPa.", "The integral of the spin density's size, which is 0.30 μB per atom, changes by −0.06% when squeezed and by +0.06% when stretched, so d ln m/d ln V is 0.03. The net moment doesn't change.", "The remaining notes are on the crystal's structure and ground state.", "The magnetic order is undecided, since the lowest states are too close to rank with confidence.", "The gap depends on the order: in r²SCAN+U and on the same k-points, another state, with opposed spins and no net moment, has a gap that is 0.24 eV wider."]}, "run_times": {"this_property": ["r²SCAN+U relaxation in a fixed cell, 11 runs (21 atoms, 168 k-points, spin-polarised): from 44 s (2 steps) to 1.9 min (6 steps) on 16 vCPUs (AMD EPYC), summing to 15 min.", "r²SCAN+U single point with band energies, 3 runs (21 atoms, 168 k-points, bands at 64 k-points, spin-polarised): 36 to 42 s each on 16 vCPUs (AMD EPYC), summing to 1.9 min.", "Together these used 4.5 vCPU-hours."]}}